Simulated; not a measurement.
{"defect": "a dangling bond on Si, backed by three O", "passivant": "As in place of the Si", "place": "3.6 Å into the amorphous SiO₂ from interface 2, strained Si₀.₇₅Ge₀.₂₅(001) under SiO₂", "stack": "SiO₂ on strained Si₀.₇₅Ge₀.₂₅(001)", "series": ["one dangling bond's passivants (at H113, a dangling bond on Si, backed by three O) in a stack of SiO₂ on strained Si₀.₇₅Ge₀.₂₅(001), by the passivant", "As in place of the Si on the dangling bonds in a stack of SiO₂ on strained Si₀.₇₅Ge₀.₂₅(001)", "As in place of the X (X is the site's own atom), at the dangling bond that H113 leaves in a stack of SiO₂ on Si(001) (model 3), and in stacks of the same bonding, by the channel's share of Ge"], "model": "The clean cell has 208 atoms and is 10.9 × 10.9 Å in the plane. It repeats 18 Å of Si₀.₇₅Ge₀.₂₅ and 12 Å of amorphous SiO₂, with no vacuum. In the plane the Si₀.₇₅Ge₀.₂₅ has r²SCAN's lattice constant of Si (a = 5.444 Å). The alloy is ordered, but its atoms that bond to the film's anions are all Si, and so are those that bear H. Its band edges are those of a 16-atom cell of another order, which in r²SCAN lay within 0.06 eV (about 10% of the gap) of the mean of six random 64-atom ones. The film is one small, fully bonded network of about 2.2 g/cm³, which stands in for the glass. The channel's atoms with one, two and three bonds to O number 2, 5 and 2 at interface 1, and 2, 5 and 0 at interface 2. The cell has the bonds of a model of SiO₂ on Si(001). That is one of 48 networks that were annealed by switching bonds under a model of springs, with six H atoms on chosen sorts of site. The learned potential PET-MAD relaxed the lowest, and r²SCAN chose among eight for a low energy, a clean gap, a small field in the channel and a usual density. The cell was aged until 47 anneals and pushes with PET-MAD proposed nothing that r²SCAN put 0.01 eV lower. r²SCAN then relaxed its atoms and its period. A real interface has many local structures, and this is only one. The disorder of so small a cell leaves a built-in field of about 0.5 V/nm in the film, in HSE06, which shifts its levels with depth. The alloy's order has two planes of pure Si and two of half Ge in turn, which a trend with depth will follow. The three planes beside interface 2 have no Ge.", "method": "Plane-wave PAW DFT in our DFT code, with waves that fade out about a cutoff of 510 eV and end at 561, the one k-point (¼, ¼, ¼) and 0.01 eV of Gaussian smearing. The meta-GGA r²SCAN and the screened hybrid HSE06 each relaxed all the atoms, at a fixed lattice. The learned potential PET-MAD, which knows no charge, relaxed 12 starts of the bare defect and 13 with the passivant, and proposed their forms. Rough neutral single points, and then the relaxed states' orbitals, suggested which charges could be stable with the Fermi level between about -1.6 and 2.5 eV on HSE06's scale below. No charge past ±4 was tried, nor past ±2 in a cell that differs from the clean one only by an O atom or an added H. r²SCAN relaxed the likeliest forms, and any that were built by rule, with the charge +1, 0 or −1 when bare and 0 or −2 with the passivant. HSE06 relaxed the lowest of them, and further starts. Each charge's lowest state was then solved again with a free spin and a search for lower electronic states. A charge counts only if it stays at the defect, and its periodic images are removed by this study's own solution of Komsa and Pasquarello's model for layered dielectrics. The single points are only of the charges that HSE06 holds. So small a cell can't show a shallow level. A layer's band edges are calculated apart, in the same functional on a k-mesh, and lined up by the potential at its inner atoms. They are the bulk material's, and lack a thin layer's confinement, though a monolayer's are those of the lone sheet. A crystal's have r²SCAN's shift from spin–orbit coupling, which nothing else has, and a glass's lie in the tails of its bands. No energy has vibrations or temperature.", "known_errors": "Against 10 measured activation energies of H₂'s reaction with dangling bonds and of the H's loss, with zero-point terms, HSE06 was 0.35 eV off on average (16% of their size). That missed our marks, but beat predicting no change between like cases. The others' mean misses were: HISS 0.36 eV (17%), r²SCAN 0.39 eV (18%). At the Si and Ge of a channel, its barriers counted from H₂ in the gas were on average 0.33 eV too low (21%), and its energies to free an H atom 0.48 eV too high (18%). Some of the measured barriers count from H₂ dissolved in the oxide, which could move that first error by 0.1 eV (6%) either way. Those are all in Si, SiGe, SiC or SiO₂, and no other material's, passivant's or step's energy was checked. r²SCAN's anharmonic X–H stretches were on average 2.6% from 12 measured ones, some of them on free surfaces. That failed our check, as it did no better between like cases than predicting no change. Against 10 measured levels of dangling bonds at Si and SiC under SiO₂, HSE06 was 0.58 eV off on average (28% of the gap). That failed our check, as it did no better between like cases than predicting no change. On Si its +1/0 levels were on average 0.31 eV too low (28%), and its 0/−1 levels 0.13 eV too high (12%). On SiC those of a C adatom over a second-layer C, which may not be the measured centre, were 2.01 eV too high (62%). Against 46 measured levels of main-group defects in bulk crystals, placed in the middle of such stacks' channels, HSE06 gave a value for 43, and was 0.13 eV off on average (7% of the gap). That missed our marks, but beat predicting no change between like cases. Against 24 measured levels of transition metals placed likewise, HSE06 was 0.18 eV off on average (13% of the gap). That passed our check. Against 9 measured levels in insulators, which are less surely assigned, HSE06 gave a value for 7, and was 0.54 eV off on average (8% of the insulator's calculated gap), mostly too low. That missed our marks, but beat predicting no change between like cases. Against 36 measured valence offsets at insulators, HSE06 was 0.73 eV off on average (36% of their size), mostly too low. That missed our marks, but beat predicting no change between like cases. HSE06's isotropic hyperfine couplings were a median of 22% from 9 measured ones. That missed our marks, but beat predicting no change between like cases. A 4×4 k-mesh moved r²SCAN's formation energies of seven defects by up to 0.03 eV (about 1%) in a stack on Si that is 12 Å wide, and a Si vacancy's by 0.18 eV (about 5%) in one of 11 Å. The search for forms had one round unless the method says two, and it can miss a lower one, above all in a glass. After one round, a harder search put some charge over 0.1 eV lower in r²SCAN in 18 of 70 random defects, by 0.55 eV on average (19% of those formation energies) and up to 1.3. After two, a third round did so in 8 of 50 others, by 0.47 eV on average (23% of those formation energies) and up to 1.0. A state with fewer than two unpaired electrons had our DFT code's light search for lower electronic states, and its standard one lowered none of 180 such states. In 139 defects, VASP's r²SCAN levels on the same structures differed by 0.02 eV on average (0.8% of the first layer's HSE06 gap). In 73 cases drawn at random, a wider search from another seed found a passivated form over 0.1 eV lower in r²SCAN for 21, by up to 3.44 eV (74% of its binding energy). In 69 cases, VASP's r²SCAN binding energy on the same structures differed by 0.03 eV on average (0.5%).", "notes": ["Bare: In r²SCAN the search found a lower electronic state for charge −1, whose energy is given without a relaxation of its own.", "Bare: In charge 0 the atoms ended in different forms in HSE06 and r²SCAN, so part of their difference is one of structure.", "Bare: The defect may have further levels in its own layer's wider gap, since a charge whose orbital lies in the bands of Si₀.₇₅Ge₀.₂₅ can't be kept on it here.", "Bare: At a level outside the gap of Si₀.₇₅Ge₀.₂₅, one of the two charges would in time give its carrier to those bands. It stays at the defect here, since this thin cell's gap is wider or its own atoms hold it.", "With the passivant: Other charges were tried only in r²SCAN, which gave none that HSE06 took up. This cell can't show a shallow level.", "With the passivant: The defect may have further levels in its own layer's wider gap, since a charge whose orbital lies in the bands of Si₀.₇₅Ge₀.₂₅ can't be kept on it here."], "conventions": "Edges, levels and orbitals count from each functional's own valence edge of Si₀.₇₅Ge₀.₂₅, where that layer comes nearest to the bare defect. A built-in field makes that edge vary with depth, which moves any energy that changes the charge. A binding energy is what it takes to remove the passivant, and a reaction energy is negative where passivation gives energy off. A solid element has its r²SCAN structure, with rVV10 for As, a dense k-mesh, and no spin unless it's Cr, Mn, Fe, Co or Ni. An energy at an edge or at mid-gap has the Fermi level there in Si₀.₇₅Ge₀.₂₅, and each defect in its lowest held charge. Atoms keep their numbers in the clean stack, added ones follow those, and z runs across the layers. Each near atom is at its periodic image nearest the defect, so a bond may cross the cell's edge. An IAO charge is an atom's charge in our DFT code's intrinsic atomic orbitals.", "band_edges_eV": {"HSE06": {"Si₀.₇₅Ge₀.₂₅": {"valence": 0.0, "conduction": 0.91}, "amorphous SiO₂": {"valence": -4.18, "conduction": 3.29}}, "HISS": {"Si₀.₇₅Ge₀.₂₅": {"valence": 0.0, "conduction": 1.17}, "amorphous SiO₂": {"valence": -4.69, "conduction": 3.85}}, "TASK": {"Si₀.₇₅Ge₀.₂₅": {"valence": 0.0, "conduction": 0.84}, "amorphous SiO₂": {"valence": -3.93, "conduction": 4.56}}, "r²SCAN": {"Si₀.₇₅Ge₀.₂₅": {"valence": 0.0, "conduction": 0.57}, "amorphous SiO₂": {"valence": -3.56, "conduction": 2.8}}, "G₀W₀ from HSE06, in the bulk crystal, on HSE06's scale, with no like correction to the defect's levels": {"known_error": "G₀W₀'s edges aren't shown to be better than the hybrids'. It has no vertex terms or vibrations, its gap of Si is 1.41 eV, or 26% over the 1.12 measured at room temperature, and a start from r²SCAN made seven crystals' gaps 6 to 15% narrower.", "Si₀.₇₅Ge₀.₂₅": {"valence": -0.55, "conduction": 0.63}}}, "reaction_energy_at_mid-gap_eV": {"exchanging atoms with grey As and Si": {"HSE06": 1.78, "HISS": 1.99, "r²SCAN": 1.96}}, "effect on the gap of Si₀.₇₅Ge₀.₂₅": {"bare, it is neutral across the gap; with the passivant, it is neutral across the gap": ["HSE06", "r²SCAN"], "bare, it has a deep level in the gap; with the passivant, it is neutral across the gap": ["HISS"]}, "lowest_held_charges_as_the_Fermi_level_rises_through_that_gap": {"bare": {"HSE06": ["0"], "HISS": ["+1", "0"], "TASK": ["0"], "r²SCAN": ["0"]}, "passivated": {"HSE06": ["0"], "HISS": ["0"], "r²SCAN": ["0"]}}, "charge_transition_levels_eV": {"bare": {"+1/0": {"HSE06": -0.17, "HISS": 0.01, "TASK": -0.55, "r²SCAN": -0.5}}, "passivated": "No deep level was found."}, "agreement_of_the_functionals": {"all_give_the_reaction_with_the_elements_one_sign": true, "all_give_one_effect_on_the_gap": false}, "bare_at_mid-gap_in_HSE06": [{"charge": "0", "net_spin_moment_mu_B": 1, "atoms": [{"atom": "Si112", "bonds_angstrom": {"O195": 1.62, "O199": 1.626, "O151": 1.645}, "bond_angles_degrees": [105.6, 109.5, 112.3], "iao_charge": 1.4, "iao_charge_in_the_clean_stack": 1.59}], "largest_move_of_a_host_atom_angstrom": {"within 5 Å": 0.03, "beyond": 0.02}, "hirshfeld_spins": {"Si112": 0.7}, "hyperfine_couplings_MHz": [{"atom": "Si112", "isotope": "Si-29", "isotropic": -1169.2, "principal_values": [-1281.8, -1113.0, -1112.7]}, {"atom": "O199", "isotope": "O-17", "isotropic": -85.6, "principal_values": [-107.8, -75.2, -73.7]}, {"atom": "O195", "isotope": "O-17", "isotropic": -77.5, "principal_values": [-96.7, -68.5, -67.4]}, {"atom": "O151", "isotope": "O-17", "isotropic": -61.4, "principal_values": [-86.2, -49.5, -48.4]}], "localised_orbitals": [{"eV": -1.12, "spin": "up", "filling": 1.0, "share_on_the_near_atoms": 0.53, "largest_shares": {"Si112": 0.35, "O151": 0.06}}, {"eV": -1.08, "spin": "up", "filling": 1.0, "share_on_the_near_atoms": 0.4, "largest_shares": {"Si112": 0.26, "O151": 0.04, "O199": 0.04}}], "included_correction_for_periodic_images_eV": 0.0}], "passivated_in_HSE06": [{"charge": "0", "net_spin_moment_mu_B": 0, "atoms": [{"atom": "As209", "bonds_angstrom": {"O195": 1.759, "O199": 1.768, "O151": 1.791}, "bond_angles_degrees": [93.6, 96.9, 99.1], "iao_charge": 1.35}], "new_bonds_angstrom": {"O151–As209": 1.79, "O195–As209": 1.76, "O199–As209": 1.77}, "largest_move_of_a_host_atom_angstrom": {"within 5 Å": 0.11, "beyond": 0.04}, "included_correction_for_periodic_images_eV": 0.0, "near_atoms_angstrom": {"As209": [0.0, 0.0, 0.0], "O195": [-0.9, -1.14, -1.0], "O199": [-1.23, 0.21, 1.25], "O151": [0.98, -1.28, 0.78], "Si130": [2.28, -2.02, 0.14], "Si121": [-1.61, -1.62, -2.35], "Si129": [-2.13, 1.08, 2.27], "O143": [3.17, -0.84, -0.56], "O164": [1.8, -3.11, -0.96], "O145": [-1.47, -0.51, -3.51], "O189": [-2.81, 2.39, 1.57], "O178": [0.86, 3.83, 1.06], "O154": [-1.27, 1.56, 3.55], "O162": [-1.5, 3.89, -0.12], "O161": [2.85, 0.51, 3.05], "O176": [-3.15, -1.9, -2.05], "O205": [1.1, -1.32, 3.91]}}], "charges_tried_and_not_held_with_the_passivant": {"r²SCAN": {"−2": "an electron lay in the stack's own empty states, wholly or in part"}}, "run_times": ["r²SCAN relaxation in our DFT code, 8 runs (207 to 208 atoms): 37 to 282 s each on 16 vCPUs (AMD EPYC).", "search of the defect's forms with the learned potential PET-MAD, 2 runs (207 atoms): 266 to 297 s each on 16 vCPUs (AMD EPYC).", "r²SCAN single point with a search for lower states in our DFT code, 4 runs (207 to 208 atoms): 97 to 563 s each on 16 vCPUs (AMD EPYC).", "r²SCAN rough single points on the proposed forms in our DFT code, 4 runs (207 atoms): 17 to 107 s each on 16 vCPUs (AMD EPYC, Intel Xeon 6975P-C).", "HSE06 relaxation in our DFT code, 4 runs (207 to 208 atoms): 168 to 451 s each on 16 vCPUs (AMD EPYC).", "HSE06 single point with a search for lower states in our DFT code, 2 runs (207 to 208 atoms): 30 to 34 s each on one H100.", "HSE06 relaxation in our DFT code (207 atoms): 29 s on one H200.", "HSE06 single point with a search for lower states in our DFT code, 3 runs (207 atoms): 29 to 36 s each on one H200.", "HISS single point with a search for lower states in our DFT code, 4 runs (207 to 208 atoms): 42 to 62 s each on one H200.", "TASK single point with a search for lower states in our DFT code, 4 runs (207 to 208 atoms): 91 to 146 s each on 16 vCPUs (AMD EPYC).", "r²SCAN relaxation in our DFT code, 2 runs (207 atoms): 11 to 18 s each on one H100.", "r²SCAN single point with a search for lower states in our DFT code (207 atoms): 11 s on one H100.", "HSE06 relaxation in our DFT code (207 atoms): 20 s on one H100.", "HISS single point with a search for lower states in our DFT code (207 atoms): 54 s on one H100."]}